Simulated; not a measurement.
{"formula": "Y3FeAg", "space_group": "P2_1/m", "property": "Bader charges", "method": {"name": "r²SCAN, with Bader's analysis of the density", "program": "our DFT code", "known_error": "In our tests on over 100 crystals, our DFT code's and VASP's mean charges of an element differed by 0.01 e in the median, and by about 0.3 e at most, in perchlorates, where our DFT code's match a calculation with all the electrons."}, "notes": ["Sites are numbered by element in the order of the structure's list, and are given only where an element's atoms differ by 0.05 e or more.", "A Bader charge is not an oxidation state: in a salt it's usually smaller, and in an alloy it also counts how the atoms share the space.", "Our own script averages the atoms' charges, and gives any maximum of the density on a bond between two like atoms of a non-metal or metalloid to those atoms.", "Electrons between the atoms, as in an electride, count as an atom's unless the density has a maximum there.", "The remaining notes are on the crystal's structure and ground state.", "r²SCAN puts the magnetic metals Cr, Fe and Co too low in energy beside many of their compounds, so one that has been made can seem unstable, most of all where that element is among its competing phases.", "r²SCAN can give a metal moments that are too large, or that the real one lacks, and can choose the wrong order."], "caution": "The crystal's structure or ground state is in some doubt; see the notes after the results.", "values": {"mean_charges_e": {"Y": 1.25, "Fe": -1.67, "Ag": -2.08}, "charges_of_unlike_sites_e": {"Y1": 1.03, "Y2": 1.41, "Y3": 1.31}, "mean_basin_volumes_Å3": {"Y": 20.8, "Fe": 26.9, "Ag": 37.5}}, "structure": {"cell": {"a": 8.472, "b": 3.701, "c": 8.568, "beta": 109.3}, "sites": [["Y", "2e", 0.0603, 0.25, 0.1881], ["Y", "2e", 0.5905, 0.25, 0.8393], ["Y", "2e", 0.7722, 0.25, 0.4329], ["Fe", "2e", 0.4159, 0.25, 0.4319], ["Ag", "2e", 0.2277, 0.25, 0.8596]], "relaxed_in": "r²SCAN", "starting_structure": "a calculated one from the Alexandria database"}, "ground_state": {"method": "r²SCAN", "program": "our DFT code", "energy_above_hull_meV_per_atom": 61, "magnetic_order": "antiferromagnetic"}, "notes_on_the_results": {"notes": ["The remaining notes are on the crystal's structure and ground state.", "Against the structure on which the magnetic orders were first compared, the lowest one's relaxation strains the crystal by up to 1.7% and shifts atoms by up to 0.09 Å."]}, "run_times": {"this_property": ["Our DFT code, r²SCAN single point with Bader charges (20 atoms, 192 k-points, spin-polarised): 1.9 min on 16 vCPUs (AMD EPYC)."]}}